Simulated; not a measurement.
{"formula": "Fe2ZnC", "space_group": "R3m", "property": "band gap", "method": {"name": "HSE06, without phonons or spin–orbit coupling", "program": "dft", "known_error": "In our tests HSE06 closed several narrow gaps, of up to 0.3 eV, and an optical one of 0.75 eV. A zero can also be false where the real crystal has a lower symmetry."}, "notes": ["The remaining notes are on the crystal's structure and ground state.", "r²SCAN puts the magnetic metals Cr, Fe and Co too low in energy beside many of their compounds, so one that has been made can seem unstable, most of all where that element is among its competing phases.", "r²SCAN can give a metal moments that are too large, or that the real one lacks, and can choose the wrong order."], "structure": {"cell": {"a": 2.78, "c": 18.79}, "sites": [["Fe", "3a", 0, 0, 0], ["Fe", "3a", 0, 0, 0.2223], ["Zn", "3a", 0, 0, 0.4443], ["C", "3a", 0, 0, 0.6113]], "relaxed_in": "r²SCAN", "starting_structure": "a calculated one from the Alexandria database"}, "values": {"band_gap_eV": 0.0}, "ground_state": {"method": "r²SCAN", "program": "dft", "energy_above_hull_meV_per_atom": 179, "band_gap_eV": 0.0, "magnetic_order": "ferromagnetic"}, "notes_on_the_results": {"notes": ["Neither spin has a gap at the Fermi level in HSE06."]}, "run_times": {"this_property": ["HSE06 single point with band energies (4 atoms, 432 k-points, bands at 8 k-points, spin-polarised): 38 s on 16 vCPUs (AMD EPYC).", "HSE06 single point (4 atoms, 432 k-points, spin-polarised): 37 s on 16 vCPUs (Intel Xeon).", "Together these used 20 vCPU-minutes."]}}